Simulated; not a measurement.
{"material": "amorphous Si₅₆Al₁₇Ge₁₆Zr₁₁ oxide", "nominal_atomic_percent": {"Al": 5.83, "Ge": 5.49, "O": 65.69, "Si": 19.21, "Zr": 3.77}, "how_its_cells_were_made": "The learned potential PET-MAD-S 1.6 cooled 6 melts of about 100 atoms (starting temperature 3600 to 4300 K) at 79 to 94 K/ps, with its pressure corrected to DFT's, to 45% of their starting temperature, and then to 300 K in a few ps. VASP, in r²SCAN+rVV10 without spin, then relaxed each glass's atoms and volume at 0 K. Springs kept the hot anions from pairing. So fast a quench leaves more disorder than a real glass has, and the composition may really crystallise or unmix.", "cells": 6, "density": {"method": "The volume that VASP's r²SCAN+rVV10 gave after the learned potential's quench.", "known_error": "It was 4% from the measured density (root mean square) in 45 oxide glasses and dense films.", "g_per_cm3": 3.03}, "thermal_conductivity": {"method": "Calculated by the harmonic theory of Allen and Feldman, in r²SCAN+rVV10 without spin, by our plane-wave PAW DFT code. That relaxed each cell's atoms again at its volume, to 0.003 eV/Å, and found its force constants by perturbation theory, at 500 eV and Γ. They were interpolated to 4×4×4 wavevectors, with the long-ranged forces of the Born charges. A mode's diffusivity sums its couplings to the others by the heat flux, and we gave that sum's delta function a Gaussian's standard deviation of 1.3 to 1.4 meV, which is four spacings of the lower half of the modes. The modes have Bose–Einstein statistics, and the structure is frozen at every temperature. Anharmonicity, the long free paths of sound waves, any electrons' heat and a film's interfaces are left out.", "known_error": "It usually reads low, and it failed its check on films. For about 55 bulk oxide glasses at room temperature, it gave a median 0.8 of the measured value, and 0.65 to 1.1 for eight in ten. About a quarter of those were measured as diffusivities, which we multiplied by our own heat capacities. For 19 oxide and nitride films the median was 0.8 too, but that range was 0.5 to 1.6, and it predicted the changes between one laboratory's films no better than assuming none. In–Zn and In–Ga–Zn oxides read 0.45 to 0.75, and no oxide of Hf or Zr could be checked. Other temperatures are nearly unchecked, and the cold values can be much lower still, as Si₃N₄'s was at 100 K.", "numerical_tests": "In tests on three to fourteen oxide cells each, other k-points, a higher cutoff or HSE06 moved the value at 300 K by under 2%. Twice the atoms moved Al₂O₃'s by 2%, and SiO₂'s by −1 ± 8%. VASP's force constants, with our own sum, agreed within 3% in two cells.", "cautions": ["Some of these results are doubtful; see the notes after them."], "at_300_k_w_per_m_k": 0.798, "its_standard_error_over_the_cells": 0.02, "by_cell_at_300_k_w_per_m_k": {"1": 0.827, "2": 0.837, "3": 0.8, "4": 0.783, "5": 0.817, "6": 0.725}, "thermal_diffusivity_at_300_k_mm2_per_s": 0.415, "by_temperature_w_per_m_k": {"100 K": 0.423, "150 K": 0.572, "200 K": 0.672, "250 K": 0.744, "300 K": 0.798, "400 K": 0.872, "500 K": 0.918, "600 K": 0.948}, "notes_on_the_results": {"cautions": ["In cell 1, some interpolated modes away from Γ are imaginary, and are left out."]}}, "minimum_thermal_conductivity": {"method": "Cahill and Pohl's formula, for comparison, with the speeds of sound from Voigt's averages of VASP's r²SCAN+rVV10 elastic constants. For those a learned potential proposed how the ions follow a strain.", "known_error": "For about 75 oxides and nitrides, the value at 300 K was a median 1.0 times the measured one, and 0.7 to 1.6 for eight in ten. Such cells' Young's moduli average about a fifth under the measured ones, so the speeds are probably a tenth low.", "longitudinal_and_transverse_speeds_km_per_s": [5.52, 3.16], "at_300_k_w_per_m_k": 1.0, "at_high_temperature_w_per_m_k": 1.2}, "thermodynamics": {"method": "Our harmonic sums over the same r²SCAN+rVV10 modes of our DFT code, at constant volume.", "known_error": "They weren't checked against measurements. They leave out anharmonicity, expansion, the glass transition and the configurational entropy.", "heat_capacity_j_per_g_k": {"100 K": 0.238, "150 K": 0.368, "200 K": 0.475, "250 K": 0.564, "300 K": 0.636, "400 K": 0.742, "500 K": 0.812, "600 K": 0.859}, "vibrational_entropy_at_300_k_j_per_k_and_mole_of_atoms": 15.5, "zero_point_energy_mev_per_atom": 94.1}, "vibrations": {"method": "Our sums over the same harmonic r²SCAN+rVV10 modes and Allen–Feldman diffusivities of our DFT code, with the cells pooled. A participation ratio is 1 where all atoms share a mode's energy equally.", "known_error": "They weren't checked against measurements. In four cells of various glasses, VASP's wavenumbers agreed within about 5 cm⁻¹ (root mean square). So small a cell describes the lowest band poorly, and overstates a localised mode's participation ratio.", "columns": ["per cent of the modes", "their mean diffusivity in mm²/s", "per cent of the conductivity at 300 K", "their mean participation ratio at Γ", "per cent of the infrared intensity at Γ, by the Born charges of every cell"], "by_wavenumber_per_cm": {"0 to 100": [6.5, 0.816, 20.0, 0.37, 0.3], "100 to 200": [13.3, 0.618, 30.0, 0.46, 1.2], "200 to 300": [14.3, 0.432, 20.9, 0.43, 3.9], "300 to 400": [12.9, 0.312, 12.2, 0.43, 6.8], "400 to 500": [10.4, 0.252, 6.9, 0.39, 8.6], "500 to 600": [7.3, 0.209, 3.4, 0.28, 6.5], "600 to 700": [6.7, 0.2, 2.4, 0.26, 6.2], "700 to 800": [6.6, 0.17, 1.6, 0.21, 8.6], "800 to 900": [4.6, 0.107, 0.5, 0.1, 10.4], "900 to 1000": [5.6, 0.14, 0.6, 0.13, 18.1], "1000 to 1100": [6.7, 0.21, 0.9, 0.16, 18.2], "1100 to 1200": [4.2, 0.249, 0.5, 0.13, 9.7], "1200 to 1300": [0.9, 0.13, 0.0, 0.04, 1.8]}}, "dielectric_response": {"method": "Perturbation theory in r²SCAN+rVV10 by our DFT code, on a shifted 2×2×2 mesh, with the ions' part from the harmonic modes at Γ. One soft mode can dominate that part in a cell, so these are medians over every cell.", "known_error": "These weren't themselves checked against measurements. In 356 oxide cells both constants were a median 2% above those of a method in VASP, whose static constant erred by about 25% against measured oxides. That one was 1.6 to 1.8 times too high for five of nine films with much La or Zr, and only 0.4 to 0.6 of the four highest measured constants, those of Nb₂O₅, SrTa₂O₆, LaLuO₃ and a bismuth borate.", "electronic_dielectric_constant": 2.63, "static_dielectric_constant": 6.25, "mean_born_charges_e": {"Al": 2.76, "Ge": 3.3, "O": -1.74, "Si": 3.32, "Zr": 4.44}}, "run_times": ["r²SCAN+rVV10 relaxation, perturbation theory with a field and Allen–Feldman sums in our DFT code, 6 runs (99 to 102 atoms): 400 to 559 s each on 16 vCPUs (AMD EPYC)."]}